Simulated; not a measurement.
{"formula": "Na3Ag2HP4O14", "space_group": "P-1", "property": "relaxed structure and formation energy", "method": {"name": "r²SCAN", "program": "dft", "known_error": "On oxides and halides in our tests, it missed measured formation enthalpies by 0.07 eV per atom and volumes by 1% on average. Its competing phases and elements may have used any of our builds. Put on one zero, their energies agreed within 0.13 meV per atom in nine of ten, but about one magnetic run in fifty ended in another state."}, "notes": ["The hull is built from a list of measured and predicted phases of these elements, in the same method. Most of those were relaxed by a learned potential and then loosely by DFT, which in a few left the potential's cell as it was.", "In our tests the cohesive energies of 22 transition metals missed by 0.4 eV per atom on average, and a compound carries its elements' errors in proportion.", "A label such as Na1 counts that element's sites, in the structure's order.", "The formation energy is relative to bcc Na, fcc Ag, H₂ molecules, black P (measured enthalpies usually start from red P or else from white P, which lies higher) and O₂ molecules.", "Our list of phases has no other structure of this formula, so none was compared.", "Its gap is called direct or indirect in the zone of the magnetic cell, which is twice as large as the crystal's primitive cell and folds its bands.", "r²SCAN can choose the wrong magnetic order, or give one to a crystal that really has none."], "caution": "Some of these results are doubtful; see the notes after them.", "values": {"formation_energy_eV_per_atom": -1.953, "energy_above_hull_meV_per_atom": 12, "cohesive_energy_eV_per_atom": 4.65, "band_gap_eV": 0.98, "gap_is_direct": false, "least_direct_gap_eV": 1.0, "density_g_per_cm3": 3.39, "volume_Å3_per_atom": 12.94, "magnetic_order": "antiferromagnetic", "kind_of_order_is_decided_in_this_method": true, "net_moment_μB_per_formula_unit": 0.0, "dimensions_of_bonding": 3, "is_polar": false, "nearest_neighbours_Å": {"H–O": 1.2, "P–O": 1.5, "Ag–O": 2.11, "Na–O": 2.33}, "neighbours": {"Na1": "6 O (2 at 2.35, 2 at 2.39 and 2 at 2.45 Å) [NaO₆ octahedron, angles 73 to 107°]", "Na2": "6 O at 2.33 to 2.71 Å [2 more O at 3.23 to 3.28 Å]", "Ag": "7 O (4 at 2.11 to 2.22, 1 at 2.66 and 2 at 3.01 to 3.07 Å) [1 more O at 3.23 Å]", "H": "2 O at 1.20 Å (180° apart)", "P1 and P2": "4 O at 1.50 to 1.62 Å", "O1": "1 P at 1.50 Å, 2 Na at 2.33 and 2.39 Å and 1 Ag at 2.66 Å", "O2": "2 P at 1.61 and 1.62 Å (129° apart) and 2 Ag at 3.01 and 3.07 Å", "O3 and O7": "1 P at 1.52 Å, 1 Ag at 2.11 to 2.15 Å and 1 Na at 2.35 to 2.45 Å", "O4": "1 P at 1.54 Å, 1 Ag at 2.22 Å and 2 Na at 2.41 and 2.54 Å", "O5": "1 H at 1.20 Å, 1 P at 1.52 Å and 1 Na at 2.39 Å", "O6": "1 P at 1.54 Å, 1 Ag at 2.17 Å and 2 Na at 2.42 and 2.71 Å"}, "shortest_distances_of_other_pairs_Å": {"Na–Na": 3.09, "Ag–P": 3.13, "Na–Ag": 3.37}, "lowest_mixture_of_other_formulas": [{"formula": "Na2H2P2O7", "space_group": "Fddd", "share_of_atoms": 0.271, "formation_energy_eV_per_atom": -2.112, "structure_is_from": "the Materials Project"}, {"formula": "Ag3P2O7", "space_group": "C2/c", "share_of_atoms": 0.25, "formation_energy_eV_per_atom": -1.503, "structure_is_from": "OQMD"}, {"formula": "Na2AgP2O7", "space_group": "C2/c", "share_of_atoms": 0.25, "formation_energy_eV_per_atom": -2.062, "structure_is_from": "OQMD"}, {"formula": "NaPO3", "space_group": "P-1", "share_of_atoms": 0.208, "formation_energy_eV_per_atom": -2.407, "structure_is_from": "the Materials Project"}, {"formula": "O2", "space_group": "C2/m", "share_of_atoms": 0.021, "formation_energy_eV_per_atom": -0.028, "structure_is_from": "the Materials Project"}], "energy_above_that_mixture_meV_per_atom": 12}, "structure": {"cell": {"a": 5.269, "b": 5.324, "c": 12.977, "alpha": 94.72, "beta": 97.23, "gamma": 119.26}, "sites": [["Na", "1a", 0, 0, 0], ["Na", "2i", 0.3413, 0.1805, 0.5315], ["Ag", "2i", 0.2613, 0.052, 0.2676], ["H", "1c", 0, 0.5, 0], ["P", "2i", 0.0567, 0.5639, 0.6427], ["P", "2i", 0.2567, 0.5718, 0.8635], ["O", "2i", 0.021, 0.2284, 0.4044], ["O", "2i", 0.0976, 0.6537, 0.7686], ["O", "2i", 0.1201, 0.2411, 0.846], ["O", "2i", 0.1922, 0.7572, 0.3858], ["O", "2i", 0.1885, 0.6828, 0.9623], ["O", "2i", 0.3553, 0.6016, 0.6235], ["O", "2i", 0.4135, 0.2721, 0.1375]], "relaxed_in": "r²SCAN", "before_relaxation": {"source": "a calculated one from the Open Quantum Materials Database", "space_group": "P-1", "cell": {"a": 5.266, "b": 5.35, "c": 12.674, "alpha": 96.59, "beta": 95.55, "gamma": 119.14}, "sites": [["Na", "1a", 0, 0, 0], ["Na", "2i", 0.3456, 0.1839, 0.5358], ["Ag", "2i", 0.2519, 0.0405, 0.2669], ["H", "1c", 0, 0.5, 0], ["P", "2i", 0.0666, 0.5736, 0.6441], ["P", "2i", 0.2763, 0.5739, 0.8673], ["O", "2i", 0.0121, 0.2167, 0.3992], ["O", "2i", 0.1142, 0.6601, 0.7751], ["O", "2i", 0.1417, 0.2417, 0.8466], ["O", "2i", 0.1824, 0.7488, 0.3863], ["O", "2i", 0.2123, 0.6869, 0.9724], ["O", "2i", 0.3645, 0.6119, 0.6186], ["O", "2i", 0.3948, 0.28, 0.1382]]}}, "notes_on_the_results": {"notes": ["DFT reaches this structure both by itself and after a learned potential has taken the relaxation's first steps. No distortion of lower symmetry was looked for, except any that an order of spins or orbitals brings, so the crystal may be unstable against one.", "Through its 6 O, Na1 shares edges with 2 Ag, and corners with 6 P. Through its 6 O, Na2 shares a face with 1 Ag, edges with 3 Na, and corners with 3 Ag and 6 P. Through its 7 O, Ag shares a face with 1 Na, edges with 1 Na and 3 P, and corners with 3 Na, 2 Ag and 3 P. Through its 4 O, P1 shares edges with 2 Ag, and corners with 6 Na, 1 Ag and 1 P (P–O–P 129°). Through its 4 O, P2 shares an edge with 1 Ag, and corners with 3 Na, 2 Ag and 1 P (P–O–P 129°).", "Without a U, the gap in r²SCAN of a compound with moments on an open d shell can be several times too narrow."]}, "run_times": {"relaxation_and_ground_state": ["The learned potential PET-MAD, first guess at the structure, which DFT may not use (24 atoms): 12 s on 4 vCPUs (Intel Xeon).", "r²SCAN single point, 26 runs: from 10 s (24 atoms, 40 k-points, spin-polarised) to 2.1 min (48 atoms, 84 k-points, spin-polarised) on 16 vCPUs, summing to 13 min.", "r²SCAN relaxation, 3 runs (spin-polarised): from 25 s (24 atoms, 40 k-points, 7 steps) to 2.0 min (48 atoms, 36 k-points, 7 steps) on 16 vCPUs, summing to 3.1 min.", "r²SCAN single point with band energies, 3 runs (48 atoms, 84 k-points, spin-polarised): from 79 s (bands at 15 k-points) to 3.8 min (bands at 148 k-points) on 16 vCPUs (Intel Xeon), summing to 7.3 min.", "Together these used 6.3 vCPU-hours."]}}